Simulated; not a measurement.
{"formula": "LaPdBi", "space_group": "F-43m", "property": "relaxed structure and ground state", "method": {"name": "r²SCANh", "program": "dft", "in_general": "The crystal is relaxed with density functional theory in a plane-wave PAW code, using r²SCANh, a hybrid of r²SCAN with a tenth of exact exchange, with spin. DFT starts from a learned potential's guess (PET-MAD or PET-OMat) where that lies near the starting structure, and from the starting structure too where the guess goes far. A few collinear magnetic orders are tried wherever a moment survives, and the relaxation keeps the starting symmetry unless such an order lowers it. All this is at 0 K, for perfectly ordered crystals, without zero-point energy, spin–orbit coupling, a Hubbard U or long-range dispersion forces. Here r²SCAN relaxes each crystal first and searches its magnetic orders. r²SCANh then relaxes it again on a coarser k-mesh, and its energy is corrected to the usual mesh by the change that r²SCAN shows between the two. That leaves an error of about 2 meV per atom in an insulator, and up to 20 in a metal. Where both functionals give a crystal no moments and a gap of over 0.15 eV, and r²SCAN shows that the coarser mesh displaces its structure, that is corrected in the same way.", "caveats": ["Spin–orbit coupling, which is left out, may narrow or close this gap. In our tests on 266 insulators with bismuth, pooled over methods from PBE and r²SCAN to hybrids and G₀W₀, it took 0.45 eV off the gap in the median, and up to 1.7."]}, "structure": {"cell": {"a": 6.913}, "sites": [["La", "4a", 0, 0, 0], ["Pd", "4c", 0.25, 0.25, 0.25], ["Bi", "4b", 0.5, 0.5, 0.5]], "relaxed_in": "r²SCANh", "starting_structure": "a calculated one from the Materials Project", "before_relaxation": {"space_group": "F-43m", "cell": {"a": 6.925}, "sites": [["La", "4a", 0, 0, 0], ["Pd", "4c", 0.25, 0.25, 0.25], ["Bi", "4b", 0.5, 0.5, 0.5]]}}, "values": {"volume_Å3_per_atom": 27.54, "density_g_per_cm3": 9.13, "formation_energy_eV_per_atom": -1.202, "band_gap_eV": 0.65, "least_direct_gap_eV": 1.04, "magnetic_order": "none"}, "notes_on_the_results": {"notes": ["Relaxed LaPdBi: space group F-43m, 3 atoms in the primitive cell, 27.54 Å³ per atom, 9.13 g/cm³", "Neighbours: La has 4 Pd at 2.99 Å and 6 Bi at 3.46 Å. Pd has 4 La at 2.99 Å and 4 Bi at 2.99 Å. Bi has 4 Pd at 2.99 Å and 6 La at 3.46 Å.", "Formation energy: −1.202 eV per atom, from double hcp La (space group P6_3/mmc), fcc Pd (space group Fm-3m, ferromagnetic in the lowest state that our search found in r²SCANh, unlike the real metal) and rhombohedral Bi (space group R-3m).", "Magnetism: no moments. No lower state with moments came from a search in r²SCAN, or from a start with high spins in r²SCANh.", "r²SCAN had relaxed the crystal to 27.67 Å³ per atom.", "Band gap (r²SCANh): 0.65 eV, indirect, from Γ to a point near k = (0.75, 0, 0). The least direct gap is 1.04 eV, at Γ. Spin–orbit coupling, which is left out, may narrow or close this gap. In our tests on 266 insulators with bismuth, pooled over methods from PBE and r²SCAN to hybrids and G₀W₀, it took 0.45 eV off the gap in the median, and up to 1.7. On this structure r²SCAN's gap is 0.37 eV, and its least direct gap is 0.65 eV. Here k is in the reciprocal axes of the conventional cell."]}, "run_times": {"this_calculation": ["r²SCAN single point, 6 runs (3 atoms): from 2 s (5×5×5 k-mesh, light settings) to 19 s (8×8×8 k-mesh) on 4 vCPUs, summing to 47 s.", "r²SCAN relaxation (3 atoms, 6×6×6 k-mesh, 4 steps): 15 s on 4 vCPUs (Intel Xeon).", "r²SCANh single point, 3 runs (3 atoms): from 7 s (6×6×6 k-mesh) to 28 s (5×5×5 k-mesh, spin-polarised) on 16 vCPUs (AMD EPYC), summing to 46 s.", "r²SCANh single point (3 atoms, 5×5×5 k-mesh, spin-polarised): 28 s on 16 vCPUs (AMD EPYC).", "r²SCANh relaxation (3 atoms, 5×5×5 k-mesh, 3 steps): 12 s on 16 vCPUs (AMD EPYC).", "r²SCAN single point with band energies, 2 runs (3 atoms, 7×7×7 k-mesh): 9 s (bands at 8 k-points) and 14 s (bands at 69 k-points) on 4 vCPUs.", "r²SCANh single point with band energies (3 atoms, 6×6×6 k-mesh, bands at 1 k-point): 9 s on 16 vCPUs (AMD EPYC).", "Together these used 31 vCPU-minutes."]}}